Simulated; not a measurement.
{"formula": "SrGeO3", "space_group": "Pm-3m", "property": "refractive index and optical absorption", "method": {"name": "r²SCAN by independent particles, moved to HSE06's gap, without excitons, local fields, phonons or spin–orbit coupling", "program": "dft", "known_error": "In our tests on 54 crystals with direct gaps over 1.2 eV, it missed the refractive index measured below the gap by 3% on average, while Abbe numbers were about a quarter too high, and absorption near the edge was often only half the measured."}, "notes": ["The onsets share the error of HSE06's gap. In our tests on 31 oxides and halides of Zn, Cd, Ga, In, Ge, Sn or Sb, HSE06's gap was nearly always narrower than the measured one, by 0.55 eV on average.", "The remaining notes are on the crystal's structure and ground state.", "The measured crystal that matches it was made under high pressure, and may be only metastable at normal pressure.", "A real form can lie above another if it is made at high pressure or temperature. DFT can also misrank two forms, as r²SCAN puts rutile above anatase, and hcp Co above bcc."], "caution": "Some of these results are doubtful; see the notes after them.", "structure": {"cell": {"a": 3.803}, "sites": [["Sr", "1a", 0, 0, 0], ["Ge", "1b", 0.5, 0.5, 0.5], ["O", "3c", 0, 0.5, 0.5]], "relaxed_in": "r²SCAN", "starting_structure": "a calculated one from the Open Quantum Materials Database"}, "values": {"refractive_index_at_long_wavelengths": 1.98, "electronic_permittivity": 3.91, "refractive_index_at_589_nm": 2.04, "abbe_number": null, "onset_of_direct_absorption_at_1_per_μm_eV": 2.75, "onset_above_band_gap_eV": 0.74, "onset_of_direct_absorption_at_10_per_μm_eV": 5.68, "direct_absorption_at_589_nm_per_μm": 0, "efficiency_of_an_ideal_solar_cell_0.5_μm_thick_by_direct_absorption_percent": 5.4}, "ground_state": {"method": "r²SCAN", "program": "dft", "energy_above_hull_meV_per_atom": 84, "magnetic_order": "none"}, "notes_on_the_results": {"notes": ["Every transition is moved up by 1.02 eV, which makes the least direct gap 2.73 eV, as in HSE06. The band gap in HSE06 is 2.01 eV, and without phonons nothing is absorbed between the two.", "The transition across r²SCAN's least direct gap, at Γ, is allowed: its Kane energy 2|p|²/m is 5.33 eV, as a mean over polarisations. That is summed over the 3 transitions within about 0.03 eV of the lowest.", "The index rises by 0.0718 from 656 to 486 nm, for an Abbe number of 14.4, which doesn't count, since the crystal absorbs at or near those wavelengths.", "Sunlight (AM1.5G) offers 14.3 mA/cm² above the band gap of 2.01 eV, of which a film 500 nm thick on a mirror, with no reflection at its front, absorbs 3.5 by direct transitions. With only the radiative loss of a perfect absorber with that gap, a film's efficiency would be 5.4%. With so indirect a gap a real film also absorbs with a phonon's help, as silicon does, and could be far more efficient.", "The remaining notes are on the crystal's structure and ground state.", "The crystal's relaxation began in space group Pnma with 20 atoms in the primitive cell, and ended within 0.03 Å of the higher symmetry of space group Pm-3m.", "The crystal lies 84 meV per atom above another structure of this formula, a measured one (COD 1530475) in space group P-1.", "At its size, the gap in r²SCAN is typically 20 to 40% too narrow, by our tests, and can be under half the real one."]}, "run_times": {"this_property": ["HSE06 single point (5 atoms, 256 k-points): 6 s on 16 vCPUs (AMD EPYC).", "r²SCAN single point with independent-particle optics (5 atoms, 9×9×9 k-mesh, 40 bands, k·p interpolation between the k-points): 23 s on 4 vCPUs (Intel Xeon).", "r²SCAN single point with independent-particle optics (5 atoms, 9×9×9 k-mesh, 1 k-point for the optics, 13 empty bands): 6 s on 4 vCPUs (Intel Xeon).", "Together these used 3.5 vCPU-minutes."]}}